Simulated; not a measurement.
{"formula": "CsK2HgF6", "space_group": "P2_1/c", "property": "band gap", "method": {"name": "HSE06, without phonons or spin–orbit coupling, but for the values that name the coupling", "program": "dft", "known_error": "We have no test on such magnets, and in our tests on 44 magnetic insulators of 3d metals HSE06 missed the measured gap by 0.7 eV on average."}, "notes": ["Whether the gap is direct is judged in the zone of the magnetic cell, which is twice as large as the crystal's primitive cell and folds its bands.", "That is with the moments along c, and is only an estimate, since a magnet's band edges may be other states in the two methods.", "The remaining notes are on the crystal's structure and ground state.", "r²SCAN can choose the wrong magnetic order, or give one to a crystal that really has none."], "structure": {"cell": {"a": 6.42, "b": 6.976, "c": 10.796, "beta": 123.05}, "sites": [["Cs", "2a", 0, 0, 0], ["K", "4e", 0.2058, 0.0343, 0.7263], ["Hg", "2d", 0.5, 0, 0.5], ["F", "4e", 0.2055, 0.1499, 0.4839], ["F", "4e", 0.1956, 0.7415, 0.8656], ["F", "4e", 0.4409, 0.1272, 0.3059]], "relaxed_in": "r²SCAN", "starting_structure": "a calculated one from the Alexandria database"}, "values": {"band_gap_eV": 1.66, "gap_type": "direct", "least_direct_gap_eV": 1.66, "band_gap_with_spin_orbit_eV": 1.69, "sizes_of_the_largest_moments_within_atomic_spheres_μB": {"Hg": 0.36, "F": 0.17}}, "ground_state": {"method": "r²SCAN", "program": "dft", "energy_above_hull_meV_per_atom": 31, "band_gap_eV": 0.47, "band_gap_with_spin_orbit_eV": 0.5, "magnetic_order": "antiferromagnetic"}, "notes_on_the_results": {"notes": ["The gap with spin–orbit coupling is HSE06's, plus the 0.03 eV that the coupling adds to the gap in r²SCAN on this structure."]}, "run_times": {"this_property": ["HSE06 single point with band energies (40 atoms, 12 k-points, bands at 7 k-points, spin-polarised): 2.5 min on 32 vCPUs (Intel Xeon)."]}}